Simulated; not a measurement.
{"formula": "Ce2BrCl5", "space_group": "Pm", "property": "electric field gradients and quadrupole couplings", "method": {"name": "r²SCAN+U (U = 1 eV on Ce)", "program": "dft", "known_error": "In our tests on 74 crystals, none a known magnet or with a U, 83 quadrupole couplings lay typically 10% from the measured ones, but small ones can be far off, and in four salts with nearly degenerate d orbitals Fe's Mössbauer splittings were mostly 1.6 to 3 times too large."}, "notes": ["The gradients are for atoms at rest. Vzz is the tensor's principal value of largest size. A coupling is the size of eQVzz/h, for the isotope's tabulated quadrupole moment Q (Stone, IAEA, INDC(NDS)-0833, 2021). A site's number counts its element's sites in the structure's order.", "Spin–orbit coupling is left out, which can move the gradients at and beside Ce. In our tests it moved some heavy elements' by next to nothing, and Bi's in Bi₂Se₃ by over half.", "The gradients are those of the magnetic state, whose order, uneven filling of the orbitals or slight distortion can give a site a gradient or an asymmetry that the structure's symmetry forbids. Where it makes a site's atoms differ, the largest is given. An NQR line leaves out the hyperfine field of that order, which would split it.", "The remaining notes are on the crystal's structure and ground state.", "In our tests on UO₂, CeO₂ and CeF₃, the gap in r²SCAN+U was about 1 to 3 eV too narrow (against the measured gaps in Chen and Kaltsoyannis, J. Phys. Chem. C 126, 11426, 2022; Lukens et al., Chemical Science, 2023; and Itoh et al., Journal of Luminescence, 2009).", "r²SCAN+U can choose the wrong magnetic order, or give one to a crystal that really has none."], "caution": "Some of these results are doubtful; see the notes after them.", "structure": {"cell": {"a": 7.495, "b": 4.329, "c": 7.634, "beta": 118.55}, "sites": [["Ce", "1a", 0, 0, 0], ["Ce", "1b", 0.3369, 0.5, 0.6682], ["Br", "1a", 0.39, 0, 0.4133], ["Cl", "1a", 0.0626, 0, 0.6364], ["Cl", "1a", 0.5788, 0, 0.9392], ["Cl", "1b", 0.2718, 0.5, 0.0178], ["Cl", "1b", 0.7642, 0.5, 0.7361], ["Cl", "1b", 0.9762, 0.5, 0.2485]], "relaxed_in": "r²SCAN+U (U = 1 eV on Ce)", "starting_structure": "a calculated one from the Open Quantum Materials Database"}, "values": {"sites": {"Ce1": {"Vzz_1e21_V_per_m2": null}, "Ce2": {"Vzz_1e21_V_per_m2": null}, "Br": {"Vzz_1e21_V_per_m2": -7.19, "asymmetry": 0.78, "isotope": "79Br", "quadrupole_coupling_size_MHz": 53.7, "highest_NQR_line_MHz": 29.4}, "Cl1": {"Vzz_1e21_V_per_m2": -4.42, "asymmetry": 0.46, "Vzz_axis": "at 71° to its shortest bond (to Ce)", "isotope": "35Cl", "quadrupole_coupling_size_MHz": 8.72, "highest_NQR_line_MHz": 4.51}, "Cl2": {"Vzz_1e21_V_per_m2": -4.53, "asymmetry": 0.57, "Vzz_axis": "at 73° to its shortest bond (to Ce)", "isotope": "35Cl", "quadrupole_coupling_size_MHz": 8.94, "highest_NQR_line_MHz": 4.71}, "Cl3": {"Vzz_1e21_V_per_m2": -4.84, "asymmetry": 0.45, "Vzz_axis": "at 72° to its shortest bond (to Ce)", "isotope": "35Cl", "quadrupole_coupling_size_MHz": 9.56, "highest_NQR_line_MHz": 4.94}, "Cl4": {"Vzz_1e21_V_per_m2": -4.57, "asymmetry": 0.39, "Vzz_axis": "at 71° to its shortest bond (to Ce)", "isotope": "35Cl", "quadrupole_coupling_size_MHz": 9.03, "highest_NQR_line_MHz": 4.63}, "Cl5": {"Vzz_1e21_V_per_m2": -4.83, "asymmetry": 0.37, "Vzz_axis": "at 73° to its shortest bond (to Ce)", "isotope": "35Cl", "quadrupole_coupling_size_MHz": 9.53, "highest_NQR_line_MHz": 4.88}}}, "ground_state": {"method": "r²SCAN+U", "program": "dft", "energy_above_hull_meV_per_atom": 4, "magnetic_order": "ferromagnetic", "kind_of_order_is_decided_in_this_method": false}, "notes_on_the_results": {"notes": ["In 10²¹ V/m², Vzz comes out as −4.78 (asymmetry 0.44) at Ce1 and −3.29 (asymmetry 0.87) at Ce2. That isn't given as a value, since the f shell may be partly filled, and this calculation can't be relied on for which of its orbitals are filled.", "By Löwdin's projections, Cl3's p orbital along the axis of Vzz holds 1.87 electrons, and the two across it 1.78 each on average; Cl4's p orbital along the axis of Vzz holds 1.87 electrons, and the two across it 1.78 each on average; Cl5's p orbital along the axis of Vzz holds 1.87 electrons, and the two across it 1.79 each on average. These counts move charge from anions to cations, so they compare only between sites with like neighbours, and to about 0.03 electron. In our tests an imbalance of under 0.2 electron followed the gradient poorly.", "Where the asymmetry is near 1, Vzz's sign and axis say little.", "The remaining notes are on the crystal's structure and ground state.", "The magnetic order is undecided, since the lowest states are too close to rank with confidence.", "The gap depends on the order: in r²SCAN+U and on the same k-points, another state, with opposed spins and no net moment, has a gap that is 0.06 eV wider.", "The electrons with a U may settle in several states, and this is the lowest that a search found in this cell."]}, "run_times": {"this_property": ["r²SCAN+U single point with electric field gradients (8 atoms, 210 k-points, spin-polarised): 2.5 min on 16 vCPUs (Intel Xeon).", "r²SCAN+U single point (8 atoms, 210 k-points, spin-polarised): 2.0 min on 16 vCPUs (Intel Xeon).", "Together these used 73 vCPU-minutes."]}}